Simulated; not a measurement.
{"formula": "Ta2Pt3Se8", "space_group": "Pbam", "property": "point defect", "of": {"defect": "As on Se's site", "site": ["Se", "4g", 0.0308, 0.8418, 0]}, "method": {"name": "r²SCAN supercell at one k-point, searched from several starting structures in PBEsol, corrected for its size, and set against HSE06's band edges", "program": "VASP 6.6.1, with our DFT code for the band edges and the permittivity, and pydefect 0.10.1 for the correction", "known_error": "Twenty-four acceptors' levels were 0.26 eV from measured ones on average, and mostly too deep; formation energies were 0.5 eV off for Schottky and Frenkel pairs, nearly all in halides, and a like calculation of neutral oxygen vacancies was 0.8 eV off."}, "caution": "Some of these results are doubtful; see the notes after them.", "values": {"host_band_gap_eV": 1.17, "stable_charges": [1, 0, -1], "transition_levels": [{"charges": "+1/0", "above_valence_band_eV": 0.23, "below_conduction_band_eV": 0.93}, {"charges": "0/-1", "above_valence_band_eV": 0.58, "below_conduction_band_eV": 0.58}], "formation_energy_with_fermi_level_at_valence_band_top_eV": {"+1": 1.02, "0": 1.25, "-1": 1.84}, "formation_energy_with_fermi_level_in_mid_gap_eV": 1.25, "growth_for_these_energies": {"favours_the_defect": "most", "chemical_potentials_from_elements_at_0_K_eV": {"As": -0.64, "Se": -0.61}, "in_equilibrium_with": ["solid TaPt₃ from the Materials Project", "solid PtAs₂ from the Materials Project", "solid TaSe₂ from the Materials Project"]}, "unpaired_electrons": {"+1": 0, "0": 1, "-1": 0}, "capture_of_a_carrier": {"charge_before": -1, "captures": "hole", "zero_phonon_line_eV": 0.58, "relaxation_energy_eV": 0.09, "mean_phonon_energy_meV": null, "huang_rhys_factor": null, "classical_barrier_to_nonradiative_capture_eV": null, "emission_peak_if_radiative_eV": 0.5, "emission_width_at_300_K_eV": 0.16}}, "structure": {"cell": {"a": 11.07, "b": 15.297, "c": 3.587}, "sites": [["Pt", "2a", 0, 0, 0], ["Pt", "4g", 0.1441, 0.2778, 0], ["Ta", "4h", 0.2006, 0.8749, 0.5], ["Se", "4g", 0.0308, 0.8418, 0], ["Se", "4g", 0.2216, 0.9996, 0], ["Se", "4h", 0.0667, 0.3747, 0.5], ["Se", "4h", 0.2347, 0.7085, 0.5]], "relaxed_in": "r²SCAN", "starting_structure": "a calculated one from the Materials Project"}, "ground_state": {"method": "r²SCAN", "program": "our DFT code", "energy_above_hull_meV_per_atom": 0, "magnetic_order": "none"}, "notes_on_the_results": {"notes": ["Charges from +1 to −1 were calculated, in a supercell of 78 atoms whose images lie 10.8 Å apart. There, at one mean-value k-point, away from Γ, VASP relaxed ten defect structures with PBEsol, and then, with r²SCAN, the best at each charge that the defect held. A relaxation stops, often at its first step in the second functional, once it is predicted to gain under 4 meV more in the first or 8 meV in the second, and that gain is counted. One that runs out of steps may have up to 50 meV left. The size correction (after Kumagai and Oba) uses a static permittivity of 11.7 to 18.6 by axis. Of three sites it is on the one that is lowest at a charge of −1, by 0.17 and 0.20 eV in PBEsol. Its other charges were started only there, and on another site its levels may differ. Of the four sites that Se has, only three were calculated.", "Aligned by the mean electrostatic potential, HSE06's valence-band top lies 0.25 eV below r²SCAN's, and its conduction-band bottom 0.06 eV above r²SCAN's, whose gap is 0.86 eV with the supercell's settings. These values leave out spin–orbit coupling, which narrows the ground state's gap by 0.05 eV. Unless it is said below, a deep level stays put while those edges move, so its depth changes by that edge's shift.", "At a charge of −1, it has 2 Pt at 2.45 to 2.58 Å and 2 Ta at 2.64 Å, where Se had 2 Pt at 2.44 to 2.66 Å and 2 Ta at 2.65 Å. At a charge of 0, with one unpaired electron and 37% of the atoms' spin on one Pt and one As, it has 2 Pt at 2.42 to 2.53 Å and 2 Ta at 2.67 Å, where Se had 2 Pt at 2.44 to 2.66 Å and 2 Ta at 2.65 Å. At a charge of +1, it has 2 Pt at 2.41 to 2.49 Å and 2 Ta at 2.69 Å, where Se had 2 Pt at 2.44 to 2.66 Å and 2 Ta at 2.65 Å.", "At a charge of −1 the defect can capture a hole from the valence-band top, which frees 0.58 eV. The atoms then move, by 1.8 amu^½ Å in mass-weighted distance, and give 0.09 eV to phonons, so the emission peaks at 0.50 eV. Of that relaxation, 0.02 eV is the correction for the cell's size, mostly for the ions' polarisation beyond it. The motion and its forces are only those within the cell. They relax too little within the cell for the phonons' energy to be told from noise, but by a classical estimate the band is 0.16 eV wide at half its height at 300 K. As it came, that energy is 20 meV, for a Huang–Rhys factor of 4.3, which is only for information. The two states' parabolas cross 0.70 eV up, which is the classical barrier to capture without light. Any error in HSE06's gap passes into these energies. With so little relaxation the barrier can't be told from noise either. In our tests in GaN, this method's emission peaks were 0.15 to 0.9 eV too low.", "The level (+1/0) lies inside r²SCAN's own valence band, and would leave the gap if it moved with that edge to HSE06's. Only the nearest neighbours are listed, so longer bonds may be left out.", "The remaining notes are on the crystal's structure and ground state.", "At its size, the gap in r²SCAN is typically 20 to 40% too narrow, by our tests, and can be under half the real one."]}, "run_times": {"this_property": ["Our DFT code, r²SCAN single point (26 atoms, 20 k-points): 24 s on 4 vCPUs (AMD EPYC).", "Our DFT code, HSE06 single point with band energies (26 atoms, 24 k-points, bands at 2 k-points): 5.2 min on 32 vCPUs (AMD EPYC).", "Our DFT code, HSE06 single point (26 atoms, 24 k-points): 4.2 min on 32 vCPUs (AMD EPYC).", "Our DFT code, r²SCAN single point with band energies (26 atoms, 32 k-points, bands at 4 k-points): 42 s on 4 vCPUs (AMD EPYC).", "Our DFT code, r²SCAN DFPT Γ-point phonons, permittivity and Born charges with their ground state (26 atoms, 40 k-points, further k-points of its own for the field's response): 15 s on one H100 GPU.", "pydefect, finite-size charge corrections, 17 runs: 2 to 3 s each on 4 vCPUs (Intel Xeon), summing to 36 s.", "Its runs, timed or not, include those on the perfect crystal, and any on an element, but not those behind its hull of competing phases."]}}